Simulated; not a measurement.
{"formula": "Mg2BiS", "space_group": "R-3m", "property": "plasma frequency and Fermi velocity", "method": {"name": "r²SCAN", "program": "The DFT code and BoltzTraP2 26.3.1", "known_error": "In our tests on 28 metals, its plasma frequencies missed the measured ones by 13% in the median and were mostly too high, most of all in the magnets Fe and FeSn, at 1.7 and 2.6 times the measured."}, "notes": ["BoltzTraP2 interpolated the bands from 663 irreducible k-points. The sums over the Fermi surface are at 300 K, without spin–orbit coupling. The plasma frequency is Drude's, unscreened. All electrons are taken to have one mean free path λ, which isn't calculated. Correlations that make electrons heavier are left out."], "structure": {"cell": {"a": 3.793, "c": 21.359}, "sites": [["Mg", "6c", 0, 0, 0.2355], ["Bi", "3a", 0, 0, 0], ["S", "3b", 0, 0, 0.5]], "relaxed_in": "r²SCAN", "starting_structure": "a calculated one from the Alexandria database"}, "values": {"plasma_frequency_eV": 5.06, "rms_fermi_velocity_1e5_m_per_s": 9.93, "resistivity_times_mean_free_path_1e-16_ohm_m2": 20.3, "lowest_plasma_frequency_eV": 0.49, "highest_plasma_frequency_eV": 6.18, "resistivity_times_mean_free_path_along_best_axis_1e-16_ohm_m2": 13.6, "resistivity_times_mean_free_path_along_worst_axis_1e-16_ohm_m2": null}, "ground_state": {"method": "r²SCAN", "program": "dft", "energy_above_hull_meV_per_atom": 108, "magnetic_order": "none"}, "notes_on_the_results": {"notes": ["The plasma frequency is 6.18 eV in the ab plane and 0.49 along c, with a root mean square of 5.06. On their own k-mesh, these sums have 0.22 states per eV and atom at the Fermi level.", "The resistivity times λ is 13.6 × 10⁻¹⁶ Ω m² in the ab plane and 1400 along c, with a harmonic mean of 20.3. A product of over 999 isn't given as a value, since it is only rough, and the k-mesh's noise can make it far too low."]}, "run_times": {"this_property": ["r²SCAN single point with band energies, 4 runs (4 atoms, 578 k-points): from 8 s (bands at 98 k-points) to 18 s (bands at 320 k-points) on 4 vCPUs, summing to 55 s.", "r²SCAN single point with band energies (4 atoms, 578 k-points, bands at 663 k-points): 10 s on 16 vCPUs (AMD EPYC).", "BoltzTraP2, band interpolation and Boltzmann transport, 3 runs (4 atoms, 3 bands): from 8 s (98 irreducible k-points) to 8 s (663 irreducible k-points) on 4 vCPUs (AMD EPYC), summing to 24 s.", "Together these used 7.9 vCPU-minutes."]}}